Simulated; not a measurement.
{"formula": "AgBSe2", "space_group": "P-1", "property": "Seebeck coefficient against doping and temperature", "of": {"carriers": "electrons"}, "method": {"name": "Boltzmann equation at a constant relaxation time, on HSE06's bands with spin–orbit coupling, as our own script fitted them to its levels and r²SCAN's", "program": "The DFT code and BoltzTraP2 26.3.1", "known_error": "In our only tests with gaps over 1 eV in r²SCAN, on three oxides and TiCoSb, whose gaps reach 2.2 eV, it fell short of all 14 measured coefficients, typically by a third."}, "notes": ["BoltzTraP2 interpolated the bands from 603 k-points that symmetry leaves distinct, and misses further points near the edges by about 1 meV.", "Each mass is that of one parabolic band with as many electrons and the same conductivity or Seebeck coefficient.", "While one sign of carrier conducts, the coefficient depends on how the relaxation time changes with energy, and not on its length. The second set of values has scattering in proportion to the density of states, which in doped crystals missed measurements by more, nearly always falling short, and sometimes had the wrong sign.", "The highest power factor is sought among the dopings of 10¹⁷ to 10²¹ per cm³ that give the coefficient the carriers' own sign, and leave the Fermi level within 0.5 eV of the gap.", "Doping only moves the Fermi level in the static crystal's bands, which is crude at 10²¹ per cm³. Phonon drag and polarons are left out, and whether the crystal can be so doped or so heated isn't calculated.", "The remaining notes are on the crystal's structure and ground state.", "r²SCAN+rVV10 puts Cu's and Ag's filled d levels too high, so such a compound's gap is typically 0.6 to 1.1 eV too narrow, and can close."], "caution": "Some of these results are doubtful; see the notes after them.", "structure": {"cell": {"a": 4.411, "b": 7.189, "c": 7.056, "alpha": 59.59, "beta": 85.59, "gamma": 88.16}, "sites": [["Ag", "2i", 0.245, 0.1204, 0.5056], ["B", "2i", 0.1033, 0.5802, 0.6024], ["Se", "2i", 0.1013, 0.7085, 0.2771], ["Se", "2i", 0.2682, 0.6894, 0.7714]], "relaxed_in": "r²SCAN+rVV10", "starting_structure": "a calculated one from the Alexandria database"}, "values": {"net_doping_per_cm3": [1e+18, 1e+19, 1e+20, 1e+21], "seebeck_coefficient_microvolt_per_K": {"300 K": [-413, -223, -82, -21], "600 K": [-518, -323, -152, -42], "900 K": [-583, -386, -202, -61]}, "seebeck_coefficient_with_scattering_by_density_of_states_microvolt_per_K": {"300 K": [-353, -167, -33, -5], "600 K": [-444, -250, -81, -10], "900 K": [-503, -306, -125, -19]}, "seebeck_coefficient_by_axis_microvolt_per_K": {"best conducting": {"300 K": [-416, -226, -86, -23], "600 K": [-523, -328, -158, -47], "900 K": [-590, -393, -210, -66]}, "second": {"300 K": [-406, -216, -75, -14], "600 K": [-506, -311, -141, -24], "900 K": [-567, -370, -187, -35]}, "third": {"300 K": [-406, -215, -66, 27], "600 K": [-491, -294, -110, 32], "900 K": [-534, -336, -142, 8]}}, "conductivity_over_relaxation_time_1e18_per_ohm_m_s": {"300 K": [0.074, 0.73, 6.3, 36], "600 K": [0.064, 0.63, 5.7, 35], "900 K": [0.055, 0.55, 5.0, 33]}, "conductivity_over_relaxation_time_by_axis_1e18_per_ohm_m_s": {"best conducting": {"300 K": [0.16, 1.6, 14, 90], "600 K": [0.14, 1.4, 13, 86], "900 K": [0.12, 1.2, 12, 82]}, "second": {"300 K": [0.051, 0.49, 3.9, 18], "600 K": [0.041, 0.4, 3.4, 17], "900 K": [0.033, 0.32, 2.9, 15]}, "third": {"300 K": [0.015, 0.14, 1.1, 1.1], "600 K": [0.012, 0.11, 0.87, 1.2], "900 K": [0.0083, 0.081, 0.65, 1.3]}}, "undoped_seebeck_coefficient_microvolt_per_K": {"900 K": -290}, "undoped_seebeck_coefficient_with_scattering_by_density_of_states_microvolt_per_K": {"900 K": -702}, "undoped_seebeck_coefficient_by_axis_microvolt_per_K": {"best conducting": {"900 K": -599}, "second": {"900 K": 249}, "third": {"900 K": -168}}, "undoped_conductivity_over_relaxation_time_1e18_per_ohm_m_s": {"900 K": 0.00023}, "undoped_conductivity_over_relaxation_time_by_axis_1e18_per_ohm_m_s": {"best conducting": {"900 K": 0.0004}, "second": {"900 K": 0.00021}, "third": {"900 K": 7.1e-05}}, "undoped_carriers_of_each_sign_per_cm3": {"900 K": 2700000000000000.0}, "fermi_level_above_the_conduction_band_bottom_eV": {"300 K": [-0.06, 0.01, 0.13, 0.41], "600 K": [-0.18, -0.06, 0.1, 0.4], "900 K": [-0.33, -0.15, 0.05, 0.38]}, "conductivity_mass_in_electron_masses": {"300 K": [0.38, 0.39, 0.45, 0.78], "600 K": [0.44, 0.44, 0.5, 0.81], "900 K": [0.51, 0.52, 0.56, 0.86]}, "seebeck_mass_in_electron_masses": {"300 K": [0.53, 0.54, 0.62, 0.71], "600 K": [0.6, 0.61, 0.67, 0.7], "900 K": [0.67, 0.67, 0.7, 0.69]}, "highest_power_factor_over_relaxation_time_1e10_W_per_m_K2_s": {"300 K": 4.4, "600 K": 14, "900 K": 23}, "doping_at_that_power_factor_per_cm3": {"300 K": 4e+19, "600 K": 2e+20, "900 K": 2e+20}, "seebeck_coefficient_at_that_power_factor_microvolt_per_K": {"300 K": -125, "600 K": -122, "900 K": -148}, "gap_of_these_bands_eV": 1.67}, "ground_state": {"method": "r²SCAN+rVV10", "program": "dft", "energy_above_hull_meV_per_atom": 117, "magnetic_order": "none"}, "notes_on_the_results": {"notes": ["The bands are r²SCAN's, corrected by a fit to HSE06's own levels at 44 k-points. Near the edges the fit misses a point that is left out of it by about 3 meV, on average.", "The bands have a gap of 1.67 eV, against a gap of 1.13 eV in r²SCAN with spin–orbit coupling.", "Within 0.3 eV of their bottom, the conduction bands have minima at Γ (one valley).", "The undoped values hang on the gap, and the coefficient above all on the assumption that electrons and holes have the same relaxation time. At 900 K they hold only for a perfect crystal, since a real one's defects can outnumber so few carriers. At 900 K the coefficient can be tens of μV/K off, since the sums count no state over 18 kT from the Fermi level. At 300 and 600 K the gap is too wide for the sums to give them.", "The values without an axis are for grains of all orientations side by side. In so low a symmetry the axes are the conductivity's principal ones, which are found anew at each doping and temperature. It can conduct under 5% as well along the third as it does at best, so the coefficient there is of little use.", "The remaining notes are on the crystal's structure and ground state.", "Another structure of this formula, one built by analogy with a form of CuBSe₂, in space group I-42d, lies 71 meV per atom below the crystal."]}, "run_times": {"this_property": ["r²SCAN single point (8 atoms, 60 k-points): 9 s on 4 vCPUs (AMD EPYC).", "r²SCAN single point (8 atoms, 210 k-points): 9 s on 16 vCPUs (AMD EPYC).", "r²SCAN single point with band energies (8 atoms, 60 k-points, bands at 178 k-points): 8 s on 16 vCPUs (AMD EPYC).", "r²SCAN single point with band energies (8 atoms, 60 k-points, bands at 22 k-points): 10 s on 4 vCPUs (AMD EPYC).", "r²SCAN+SOC single point with band energies, 8 runs (8 atoms, 60 k-points): from 12 s (bands at 19 k-points) to 41 s (bands at 132 k-points) on 16 vCPUs, summing to 3.3 min.", "Gaussian-process model of a hybrid's correction to the bands, 3 runs: 1 to 2 s each on 4 vCPUs, summing to 5 s.", "HSE06+SOC single point with band energies, 2 runs (8 atoms, 24 k-points, light settings): 94 s (bands at 12 k-points) and 1.8 min (bands at 18 k-points) on 16 vCPUs (Intel Xeon).", "BoltzTraP2, band interpolation and Boltzmann transport (8 atoms, 4 bands, 603 irreducible k-points): 8 s on 4 vCPUs (AMD EPYC).", "BoltzTraP2, band interpolation and search for valleys (8 atoms, 4 bands, 603 irreducible k-points): 5 s on 4 vCPUs (AMD EPYC).", "Together these used 1.9 vCPU-hours."]}}